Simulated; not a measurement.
{"formula": "InAl2N3", "space_group": "Cc", "property": "band gap under pressure", "method": {"name": "r²SCAN, from cells of slightly less and more volume with the shape and atoms relaxed, at 0 K", "program": "dft", "known_error": "In our tests of r²SCAN on nine mostly stiff crystals without moments, the gap's dE/d ln V was on average 1.0 eV from the measured one and its dE/dP 7 meV per GPa, though a soft crystal's error per GPa can be many times that."}, "notes": ["The remaining notes are on the crystal's structure and ground state.", "The gap in r²SCAN is typically 20 to 30% too narrow, by our tests."], "structure": {"cell": {"a": 5.59, "b": 9.73, "c": 5.554, "beta": 108.9}, "sites": [["In", "4a", 0, 0.0875, 0], ["Al", "4a", 0.0003, 0.4175, 0.9971], ["Al", "4a", 0.4979, 0.2444, 0.9965], ["N", "4a", 0.3524, 0.3987, 0.0962], ["N", "4a", 0.3589, 0.2309, 0.6312], ["N", "4a", 0.407, 0.0811, 0.1343]], "relaxed_in": "r²SCAN", "starting_structure": "a calculated one from the Alexandria database"}, "values": {"gap_slope_with_pressure_meV_per_GPa": 27.9, "gap_slope_with_log_volume_eV": -5.14, "least_direct_gap_slope_with_log_volume_eV": -5.63, "hydrostatic_bulk_modulus_GPa": 184}, "ground_state": {"method": "r²SCAN", "program": "dft", "energy_above_hull_meV_per_atom": 50, "band_gap_eV": 2.49, "magnetic_order": "none"}, "notes_on_the_results": {"notes": ["With 2% less and more volume (steps of 0.02 in ln V), and the shape and atoms relaxed, the pressure changes by +3.83 and −3.54 GPa, which is a bulk modulus of 184 GPa. Each 1% of volume changes a by 0.33%, b by 0.32% and c by 0.35%, and the angles too.", "The r²SCAN gap changes by +103 meV when squeezed and by −103 meV when stretched, so dE/d ln V is −5.14 eV and dE/dP is 27.9 meV per GPa.", "The least direct gap changes by +113 meV when squeezed and by −112 meV when stretched, so its dE/d ln V is −5.63 eV and its dE/dP is 30.6 meV per GPa.", "The remaining notes are on the crystal's structure and ground state.", "Another structure of this formula, one from the Materials Project in space group Cmc2_1, lies 42 meV per atom below the crystal."]}, "run_times": {"this_property": ["r²SCAN relaxation in a fixed cell, 7 runs (12 atoms, 288 k-points): from 8 s (1 step) to 22 s (4 steps) on 16 vCPUs (AMD EPYC), summing to 1.8 min.", "r²SCAN single point with band energies, 3 runs (12 atoms, 4×4×4 k-mesh, bands at 80 k-points): 14 to 15 s each on 4 vCPUs (AMD EPYC), summing to 44 s.", "Together these used 31 vCPU-minutes."]}}